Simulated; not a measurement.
{"material": "amorphous Al₀.₇Pr₀.₃O₁.₅ on 4H-SiC", "family": "amorphous insulators on GaN and silicon carbide", "design": {"channel": "4H-SiC", "host": "Al", "guest": "Pr", "share": 0.3, "nitrogen": 0}, "what": "one periodic stack of amorphous Al₀.₇Pr₀.₃O₁.₅ and 4H-SiC(0001), with two interfaces", "formula": "Al28Pr12C120H24O72Si120", "method": "Quenched from the melt with the learned potential PET-MAD, and partly relaxed in r²SCAN (our DFT code) with the channel's inner planes held. The barriers use this stack's line-up, HSE06 edges for the channel, and dielectric-dependent PBE0 edges for the vibrating glass. The channel is two mirrored halves, whose backs are capped with hydrogen and face each other across a gap.", "check_against_measurements": {"summary": "Barriers for holes were compared with 18 photoemission values from three groups, mostly of simple oxides on GaN. A change of insulator within one group's values was 0.63 eV off, against 1.03 eV for predicting no change, but among the metal oxides alone it was hardly better than predicting no change. Barriers for electrons failed the same check (1.6 eV off, no better than no change), and oxynitrides, the interface's own dipole and the other properties are unchecked.", "properties": {"barrier for holes": {"bar": "missed, with an error in a change of 0.63 eV, where 0.5 was allowed and predicting no change gives 1.03", "least_change_taken_as_resolved": "0.65 eV"}}, "failed": {"barrier for electrons": "an error in a change of 1.63 eV, against a bar of 0.50 and 1.60 for predicting no change"}}, "known_limit": "Against 12 measured cases on GaN and SiC, ten of this method's conduction edges were within about 0.8 eV, as often high as low. MgO's was about 3 eV too low, and that of an oxide of Al and Ti 1.5 eV too high. So a change in the barrier for electrons between insulators was no better than predicting none. Where our DFT code holds a lanthanide's 4f shell in the core, it uses pslibrary's PAW files with an added f projector. That projector was set by agreement with VASP, so a repeat in VASP isn't wholly independent.", "caveats": ["The learned potential treated Pr as La. DFT has Pr with its 4f shell in the core, so the edges leave out any 4f levels.", "By our own rule, a cell is partly crystallised if its cations' strongest Bragg peak is over half a perfect crystal's. Glassy ones have 0.15 to 0.4 of it, and some lie between.", "The hybrid's gaps of these glasses can miss those of real films by about 2 eV either way. Silica's is 9.9 eV against a measured 8.9 (Afanas'ev and Stesmans, 2000), and MgO's barriers on GaN are 2.3 eV for holes and 0.1 for electrons, against a measured 1.2 and 2.8 (Supardan and colleagues, 2019)."], "against_photoemission": "This very pair wasn't compared. In the check's Al₂O₃ on 4H-SiC, the insulator's conduction edge over the channel's valence edge is 0.82 eV below one group's measured value, and the barrier for holes is 0.71 eV above one group's measured value. This design may miss by another amount.", "quench_ps": 13.8, "partly_crystallised": false, "strongest_bragg_peak_of_the_cations": 0.157, "barriers_ev": {"electrons": 1.208, "holes": 2.052}, "r2scan_gap_at_one_k_point_ev": 1.653, "largest_force_left_ev_angstrom": 0.098, "structure_from_learned_potential": {"lattice_angstrom": [[9.228, 5.328, 0.0], [-9.228, 5.328, 0.0], [0.0, 0.0, 45.061]], "sites_fractional": [["Si", 0.0002, 0.5027, 0.61], ["Si", 0.1678, 0.8398, 0.6072], ["Si", 0.9908, 0.9967, 0.6096], ["Si", 0.163, 0.3358, 0.6065], ["Si", 0.3306, 0.6673, 0.6076], ["Si", 0.3311, 0.1705, 0.6091], ["Si", 0.4932, 0.4991, 0.6068], ["Si", 0.6593, 0.8361, 0.6058], ["Si", 0.4949, 0.9993, 0.6083], ["Si", 0.6645, 0.332, 0.6105], ["Si", 0.8343, 0.6725, 0.6094], ["Si", 0.8309, 0.1683, 0.6092], ["C", 0.1647, 0.6693, 0.5944], ["C", 0.3328, 0.0066, 0.5936], ["C", 0.1619, 0.1653, 0.5955], ["C", 0.3293, 0.5002, 0.5926], ["C", 0.4945, 0.8343, 0.5927], ["C", 0.4981, 0.3343, 0.5948], ["C", 0.6635, 0.6671, 0.5945], ["C", 0.8294, 0.0014, 0.5937], ["C", 0.6641, 0.1669, 0.5947], ["C", 0.8316, 0.5019, 0.596], ["C", 0.9989, 0.8358, 0.5937], ["C", 0.9968, 0.3357, 0.5941], ["Si", 0.166, 0.6668, 0.5526], ["Si", 0.3334, 0.0017, 0.5522], ["Si", 0.1657, 0.1662, 0.5528], ["Si", 0.3322, 0.4997, 0.5516], ["Si", 0.499, 0.8338, 0.5518], ["Si", 0.4999, 0.333, 0.5527], ["Si", 0.6665, 0.6665, 0.5525], ["Si", 0.8328, 0.0005, 0.5523], ["Si", 0.6664, 0.1668, 0.553], ["Si", 0.8331, 0.5003, 0.5534], ["Si", 0.9997, 0.8337, 0.5524], ["Si", 0.9998, 0.3339, 0.5525], ["C", 0.1667, 0.5, 0.5384], ["C", 0.3333, 0.8333, 0.5384], ["C", 0.1667, 1.0, 0.5384], ["C", 0.3333, 0.3333, 0.5384], ["C", 0.5, 0.6667, 0.5384], ["C", 0.5, 0.1667, 0.5384], ["C", 0.6667, 0.5, 0.5384], ["C", 0.8333, 0.8333, 0.5384], ["C", 0.6667, 1.0, 0.5384], ["C", 0.8333, 0.3333, 0.5384], ["C", 0.0, 0.6667, 0.5384], ["C", 0.0, 0.1667, 0.5384], ["Si", 0.1667, 0.5, 0.4964], ["Si", 0.3333, 0.8333, 0.4964], ["Si", 0.1667, 1.0, 0.4964], ["Si", 0.3333, 0.3333, 0.4964], ["Si", 0.5, 0.6667, 0.4964], ["Si", 0.5, 0.1667, 0.4964], ["Si", 0.6667, 0.5, 0.4964], ["Si", 0.8333, 0.8333, 0.4964], ["Si", 0.6667, 1.0, 0.4964], ["Si", 0.8333, 0.3333, 0.4964], ["Si", 0.0, 0.6667, 0.4964], ["Si", 0.0, 0.1667, 0.4964], ["C", 0.1667, 0.6667, 0.4824], ["C", 0.3333, 0.0, 0.4824], ["C", 0.1667, 0.1667, 0.4824], ["C", 0.3333, 0.5, 0.4824], ["C", 0.5, 0.8333, 0.4824], ["C", 0.5, 0.3333, 0.4824], ["C", 0.6667, 0.6667, 0.4824], ["C", 0.8333, 0.0, 0.4824], ["C", 0.6667, 0.1667, 0.4824], ["C", 0.8333, 0.5, 0.4824], ["C", 0.0, 0.8333, 0.4824], ["C", 0.0, 0.3333, 0.4824], ["Si", 0.1667, 0.6667, 0.4405], ["Si", 0.3333, 0.0, 0.4405], ["Si", 0.1667, 0.1667, 0.4405], ["Si", 0.3333, 0.5, 0.4405], ["Si", 0.5, 0.8333, 0.4405], ["Si", 0.5, 0.3333, 0.4405], ["Si", 0.6667, 0.6667, 0.4405], ["Si", 0.8333, 0.0, 0.4405], ["Si", 0.6667, 0.1667, 0.4405], ["Si", 0.8333, 0.5, 0.4405], ["Si", 0.0, 0.8333, 0.4405], ["Si", 0.0, 0.3333, 0.4405], ["C", 1.0, 0.5, 0.4267], ["C", 0.1667, 0.8333, 0.4267], ["C", 0.0, 0.0, 0.4267], ["C", 0.1667, 0.3333, 0.4267], ["C", 0.3333, 0.6667, 0.4267], ["C", 0.3333, 0.1667, 0.4267], ["C", 0.5, 0.5, 0.4267], ["C", 0.6667, 0.8333, 0.4267], ["C", 0.5, 1.0, 0.4267], ["C", 0.6667, 0.3333, 0.4267], ["C", 0.8333, 0.6667, 0.4267], ["C", 0.8333, 0.1667, 0.4267], ["Si", 1.0, 0.5, 0.3847], ["Si", 0.1667, 0.8333, 0.3847], ["Si", 0.0, 0.0, 0.3847], ["Si", 0.1667, 0.3333, 0.3847], ["Si", 0.3333, 0.6667, 0.3847], ["Si", 0.3333, 0.1667, 0.3847], ["Si", 0.5, 0.5, 0.3847], ["Si", 0.6667, 0.8333, 0.3847], ["Si", 0.5, 1.0, 0.3847], ["Si", 0.6667, 0.3333, 0.3847], ["Si", 0.8333, 0.6667, 0.3847], ["Si", 0.8333, 0.1667, 0.3847], ["C", 0.1667, 0.6667, 0.3707], ["C", 0.3333, 0.0, 0.3707], ["C", 0.1667, 0.1667, 0.3707], ["C", 0.3333, 0.5, 0.3707], ["C", 0.5, 0.8333, 0.3707], ["C", 0.5, 0.3333, 0.3707], ["C", 0.6667, 0.6667, 0.3707], ["C", 0.8333, 0.0, 0.3707], ["C", 0.6667, 0.1667, 0.3707], ["C", 0.8333, 0.5, 0.3707], ["C", 0.0, 0.8333, 0.3707], ["C", 0.0, 0.3333, 0.3707], ["H", 0.1667, 0.6667, 0.3469], ["H", 0.3333, 0.0, 0.3469], ["H", 0.1667, 0.1667, 0.3469], ["H", 0.3333, 0.5, 0.3469], ["H", 0.5, 0.8333, 0.3469], ["H", 0.5, 0.3333, 0.3469], ["H", 0.6667, 0.6667, 0.3469], ["H", 0.8333, 0.0, 0.3469], ["H", 0.6667, 0.1667, 0.3469], ["H", 0.8333, 0.5, 0.3469], ["H", 0.0, 0.8333, 0.3469], ["H", 0.0, 0.3333, 0.3469], ["Si", 0.0052, 0.5057, 0.0005], ["Si", 0.1709, 0.8376, 0.9991], ["Si", 0.0086, 0.0028, 0.0007], ["Si", 0.1706, 0.3409, 0.9998], ["Si", 0.3367, 0.672, 0.002], ["Si", 0.337, 0.17, 0.9982], ["Si", 0.5054, 0.5022, 0.9991], ["Si", 0.6738, 0.8361, 0.0018], ["Si", 0.5025, 0.0001, 0.9983], ["Si", 0.671, 0.3337, 0.0001], ["Si", 0.8341, 0.6655, 0.9991], ["Si", 0.838, 0.1657, 0.0002], ["C", 0.1692, 0.6709, 0.0148], ["C", 0.3374, 0.0034, 0.0129], ["C", 0.1721, 0.1727, 0.0132], ["C", 0.3389, 0.5034, 0.0138], ["C", 0.5058, 0.837, 0.014], ["C", 0.5039, 0.3349, 0.0133], ["C", 0.6698, 0.6673, 0.0139], ["C", 0.8399, 0.0025, 0.0149], ["C", 0.6702, 0.1665, 0.0128], ["C", 0.8364, 0.5013, 0.0138], ["C", 0.0016, 0.8325, 0.0133], ["C", 0.0018, 0.3358, 0.0135], ["Si", 0.1667, 0.6676, 0.0562], ["Si", 0.3341, 0.0007, 0.0553], ["Si", 0.1679, 0.168, 0.0555], ["Si", 0.3345, 0.5002, 0.0559], ["Si", 0.5009, 0.8343, 0.056], ["Si", 0.5003, 0.3333, 0.0555], ["Si", 0.6671, 0.6664, 0.0559], ["Si", 0.8346, 0.0006, 0.0564], ["Si", 0.6669, 0.1664, 0.0555], ["Si", 0.8339, 0.5004, 0.0559], ["Si", 0.0, 0.8327, 0.0556], ["Si", 0.0002, 0.3336, 0.0559], ["C", 0.1667, 0.5, 0.0697], ["C", 0.3333, 0.8333, 0.0697], ["C", 0.1667, 1.0, 0.0697], ["C", 0.3333, 0.3333, 0.0697], ["C", 0.5, 0.6667, 0.0697], ["C", 0.5, 0.1667, 0.0697], ["C", 0.6667, 0.5, 0.0697], ["C", 0.8333, 0.8333, 0.0697], ["C", 0.6667, 1.0, 0.0697], ["C", 0.8333, 0.3333, 0.0697], ["C", 0.0, 0.6667, 0.0697], ["C", 0.0, 0.1667, 0.0697], ["Si", 0.1667, 0.5, 0.1118], ["Si", 0.3333, 0.8333, 0.1118], ["Si", 0.1667, 1.0, 0.1118], ["Si", 0.3333, 0.3333, 0.1118], ["Si", 0.5, 0.6667, 0.1118], ["Si", 0.5, 0.1667, 0.1118], ["Si", 0.6667, 0.5, 0.1118], ["Si", 0.8333, 0.8333, 0.1118], ["Si", 0.6667, 1.0, 0.1118], ["Si", 0.8333, 0.3333, 0.1118], ["Si", 0.0, 0.6667, 0.1118], ["Si", 0.0, 0.1667, 0.1118], ["C", 0.1667, 0.6667, 0.1258], ["C", 0.3333, 0.0, 0.1258], ["C", 0.1667, 0.1667, 0.1258], ["C", 0.3333, 0.5, 0.1258], ["C", 0.5, 0.8333, 0.1258], ["C", 0.5, 0.3333, 0.1258], ["C", 0.6667, 0.6667, 0.1258], ["C", 0.8333, 0.0, 0.1258], ["C", 0.6667, 0.1667, 0.1258], ["C", 0.8333, 0.5, 0.1258], ["C", 0.0, 0.8333, 0.1258], ["C", 0.0, 0.3333, 0.1258], ["Si", 0.1667, 0.6667, 0.1676], ["Si", 0.3333, 0.0, 0.1676], ["Si", 0.1667, 0.1667, 0.1676], ["Si", 0.3333, 0.5, 0.1676], ["Si", 0.5, 0.8333, 0.1676], ["Si", 0.5, 0.3333, 0.1676], ["Si", 0.6667, 0.6667, 0.1676], ["Si", 0.8333, 0.0, 0.1676], ["Si", 0.6667, 0.1667, 0.1676], ["Si", 0.8333, 0.5, 0.1676], ["Si", 0.0, 0.8333, 0.1676], ["Si", 0.0, 0.3333, 0.1676], ["C", 1.0, 0.5, 0.1815], ["C", 0.1667, 0.8333, 0.1815], ["C", 0.0, 0.0, 0.1815], ["C", 0.1667, 0.3333, 0.1815], ["C", 0.3333, 0.6667, 0.1815], ["C", 0.3333, 0.1667, 0.1815], ["C", 0.5, 0.5, 0.1815], ["C", 0.6667, 0.8333, 0.1815], ["C", 0.5, 1.0, 0.1815], ["C", 0.6667, 0.3333, 0.1815], ["C", 0.8333, 0.6667, 0.1815], ["C", 0.8333, 0.1667, 0.1815], ["Si", 1.0, 0.5, 0.2235], ["Si", 0.1667, 0.8333, 0.2235], ["Si", 0.0, 0.0, 0.2235], ["Si", 0.1667, 0.3333, 0.2235], ["Si", 0.3333, 0.6667, 0.2235], ["Si", 0.3333, 0.1667, 0.2235], ["Si", 0.5, 0.5, 0.2235], ["Si", 0.6667, 0.8333, 0.2235], ["Si", 0.5, 1.0, 0.2235], ["Si", 0.6667, 0.3333, 0.2235], ["Si", 0.8333, 0.6667, 0.2235], ["Si", 0.8333, 0.1667, 0.2235], ["C", 0.1667, 0.6667, 0.2375], ["C", 0.3333, 0.0, 0.2375], ["C", 0.1667, 0.1667, 0.2375], ["C", 0.3333, 0.5, 0.2375], ["C", 0.5, 0.8333, 0.2375], ["C", 0.5, 0.3333, 0.2375], ["C", 0.6667, 0.6667, 0.2375], ["C", 0.8333, 0.0, 0.2375], ["C", 0.6667, 0.1667, 0.2375], ["C", 0.8333, 0.5, 0.2375], ["C", 0.0, 0.8333, 0.2375], ["C", 0.0, 0.3333, 0.2375], ["H", 0.1667, 0.6667, 0.2613], ["H", 0.3333, 0.0, 0.2613], ["H", 0.1667, 0.1667, 0.2613], ["H", 0.3333, 0.5, 0.2613], ["H", 0.5, 0.8333, 0.2613], ["H", 0.5, 0.3333, 0.2613], ["H", 0.6667, 0.6667, 0.2613], ["H", 0.8333, 0.0, 0.2613], ["H", 0.6667, 0.1667, 0.2613], ["H", 0.8333, 0.5, 0.2613], ["H", 0.0, 0.8333, 0.2613], ["H", 0.0, 0.3333, 0.2613], ["O", 0.1752, 0.0671, 0.8961], ["Al", 0.0053, 0.0656, 0.8925], ["Pr", 0.8044, 0.2833, 0.9246], ["O", 0.7705, 0.4858, 0.6958], ["Al", 0.661, 0.479, 0.9438], ["O", 0.3567, 0.0076, 0.8661], ["O", 0.5203, 0.5008, 0.9624], ["Al", 0.0605, 0.8742, 0.796], ["O", 0.4725, 0.9862, 0.6437], ["O", 0.8529, 0.7401, 0.7165], ["O", 0.0153, 0.058, 0.8538], ["O", 0.4982, 0.0284, 0.7525], ["Al", 0.8581, 0.9044, 0.725], ["Pr", 0.0279, 0.7041, 0.6822], ["Pr", 0.605, 0.0928, 0.852], ["O", 0.6182, 0.592, 0.8722], ["O", 0.9931, 0.2572, 0.7612], ["Al", 0.0704, 0.3772, 0.8846], ["O", 0.5305, 0.1735, 0.8036], ["O", 0.0106, 0.5043, 0.6459], ["O", 0.8392, 0.1385, 0.8168], ["O", 0.8425, 0.1482, 0.9631], ["Al", 0.8036, 0.5137, 0.7907], ["Pr", 0.0219, 0.7009, 0.9265], ["O", 0.0208, 0.5156, 0.9637], ["O", 0.227, 0.9578, 0.7753], ["O", 0.4853, 0.769, 0.8763], ["Al", 0.514, 0.3132, 0.8234], ["O", 0.6527, 0.3221, 0.6458], ["O", 0.7644, 0.2473, 0.7078], ["O", 0.5057, 0.3518, 0.6963], ["Al", 0.6407, 0.4515, 0.8834], ["O", 0.5507, 0.5665, 0.735], ["O", 0.2766, 0.7847, 0.9101], ["O", 0.7291, 0.9085, 0.7505], ["Pr", 0.5897, 0.9617, 0.7065], ["O", 0.8064, 0.9582, 0.6923], ["O", 0.3364, 0.2341, 0.8373], ["O", 0.8497, 0.3945, 0.808], ["O", 0.6438, 0.6707, 0.6793], ["Al", 0.1781, 0.3907, 0.7721], ["O", 0.4077, 0.895, 0.8153], ["O", 0.2384, 0.4691, 0.8677], ["O", 0.2181, 0.9372, 0.6961], ["O", 0.917, 0.3169, 0.8635], ["O", 0.3317, 0.5658, 0.9189], ["Al", 0.8837, 0.0014, 0.8255], ["Al", 0.9474, 0.3287, 0.8251], ["O", 0.3282, 0.6766, 0.9662], ["Al", 0.1863, 0.5299, 0.9454], ["O", 0.6795, 0.3407, 0.9633], ["Al", 0.3843, 0.5503, 0.7206], ["Al", 0.8575, 0.4304, 0.7212], ["O", 0.9645, 0.9816, 0.6449], ["O", 0.1849, 0.8616, 0.6428], ["O", 0.3329, 0.177, 0.6469], ["Pr", 0.5234, 0.8161, 0.9287], ["Al", 0.5766, 0.7054, 0.8526], ["O", 0.0704, 0.5013, 0.9109], ["Al", 0.6325, 0.2931, 0.6845], ["Al", 0.3886, 0.3492, 0.6697], ["O", 0.4353, 0.7089, 0.6985], ["Al", 0.6773, 0.5793, 0.7074], ["O", 0.2866, 0.4042, 0.6924], ["Al", 0.0487, 0.1237, 0.7651], ["Al", 0.2688, 0.5527, 0.8327], ["O", 0.1316, 0.4238, 0.8095], ["Al", 0.3401, 0.0085, 0.6649], ["Pr", 0.6091, 0.6822, 0.7809], ["O", 0.1747, 0.3702, 0.9636], ["O", 0.8184, 0.6421, 0.9625], ["Pr", 0.3745, 0.0386, 0.9226], ["O", 0.5042, 0.9939, 0.9621], ["O", 0.1688, 0.8429, 0.963], ["O", 0.9842, 0.9937, 0.7945], ["O", 0.9115, 0.7023, 0.79], ["O", 0.4657, 0.4915, 0.643], ["O", 0.6455, 0.8296, 0.6421], ["Al", 0.4045, 0.0022, 0.7865], ["O", 0.2322, 0.2581, 0.768], ["O", 0.625, 0.4752, 0.8018], ["Pr", 0.0132, 0.3193, 0.6778], ["O", 0.3352, 0.1753, 0.962], ["O", 0.8414, 0.1796, 0.6446], ["O", 0.0084, 0.0038, 0.9645], ["O", 0.6203, 0.3255, 0.8562], ["Pr", 0.3089, 0.112, 0.7307], ["Al", 0.2921, 0.6518, 0.8869], ["O", 0.0522, 0.2373, 0.9067], ["O", 0.7873, 0.5092, 0.911], ["O", 0.6959, 0.8493, 0.9653], ["O", 0.2172, 0.6747, 0.8508], ["O", 0.5276, 0.3545, 0.9144], ["O", 0.7175, 0.8432, 0.8307], ["O", 0.3033, 0.547, 0.7546], ["O", 0.3439, 0.6602, 0.6428], ["O", 0.0321, 0.5079, 0.7079], ["O", 0.4876, 0.1091, 0.6914], ["Al", 0.8569, 0.9948, 0.9495], ["O", 0.1385, 0.9006, 0.8325], ["Pr", 0.7426, 0.1904, 0.7703], ["Al", 0.217, 0.072, 0.855], ["Al", 0.2731, 0.8549, 0.842], ["O", 0.6131, 0.0879, 0.9041], ["O", 0.8436, 0.9572, 0.9119], ["O", 0.4471, 0.6191, 0.8224], ["Pr", 0.307, 0.3292, 0.9249], ["Al", 0.799, 0.8379, 0.6633], ["Al", 0.4904, 0.6698, 0.6631], ["O", 0.8479, 0.7019, 0.645], ["O", 0.0402, 0.0305, 0.7332], ["O", 0.7907, 0.4288, 0.7558]]}, "structure_after_r2scan": {"lattice_angstrom": [[9.228, 5.328, 0.0], [-9.228, 5.328, 0.0], [0.0, 0.0, 45.061]], "sites_fractional": [["Si", 0.9994, 0.5008, 0.6107], ["Si", 0.1661, 0.8352, 0.6075], ["Si", 0.9873, 0.991, 0.6098], ["Si", 0.1622, 0.3328, 0.5996], ["Si", 0.3304, 0.6668, 0.6079], ["Si", 0.3298, 0.1647, 0.6089], ["Si", 0.4912, 0.4932, 0.6074], ["Si", 0.6579, 0.8321, 0.6065], ["Si", 0.494, 0.9964, 0.6082], ["Si", 0.6615, 0.3289, 0.6101], ["Si", 0.8333, 0.6681, 0.6097], ["Si", 0.8287, 0.1636, 0.6098], ["C", 0.1637, 0.6658, 0.5947], ["C", 0.3307, 0.0022, 0.5936], ["C", 0.1603, 0.1625, 0.596], ["C", 0.3297, 0.4991, 0.5926], ["C", 0.4945, 0.832, 0.593], ["C", 0.4955, 0.3303, 0.5947], ["C", 0.6615, 0.6628, 0.5952], ["C", 0.8277, 0.9979, 0.5941], ["C", 0.6634, 0.1646, 0.5951], ["C", 0.8304, 0.4983, 0.5964], ["C", 0.9977, 0.8325, 0.594], ["C", 0.9954, 0.3329, 0.5945], ["Si", 0.1659, 0.6667, 0.5528], ["Si", 0.3335, 0.001, 0.5523], ["Si", 0.1654, 0.1648, 0.5519], ["Si", 0.3333, 0.5007, 0.551], ["Si", 0.4991, 0.8337, 0.552], ["Si", 0.4998, 0.3324, 0.5526], ["Si", 0.6662, 0.6655, 0.5528], ["Si", 0.8317, 0.9992, 0.5526], ["Si", 0.666, 0.1658, 0.5531], ["Si", 0.8332, 0.5002, 0.5536], ["Si", 0.9991, 0.8327, 0.5526], ["Si", 0.9985, 0.3337, 0.5518], ["C", 0.1667, 0.5, 0.5384], ["C", 0.3333, 0.8333, 0.5384], ["C", 0.1667, 1.0, 0.5384], ["C", 0.3333, 0.3333, 0.5384], ["C", 0.5, 0.6667, 0.5384], ["C", 0.5, 0.1667, 0.5384], ["C", 0.6667, 0.5, 0.5384], ["C", 0.8333, 0.8333, 0.5384], ["C", 0.6667, 1.0, 0.5384], ["C", 0.8333, 0.3333, 0.5384], ["C", 0.0, 0.6667, 0.5384], ["C", 0.0, 0.1667, 0.5384], ["Si", 0.1667, 0.5, 0.4964], ["Si", 0.3333, 0.8333, 0.4964], ["Si", 0.1667, 1.0, 0.4964], ["Si", 0.3333, 0.3333, 0.4964], ["Si", 0.5, 0.6667, 0.4964], ["Si", 0.5, 0.1667, 0.4964], ["Si", 0.6667, 0.5, 0.4964], ["Si", 0.8333, 0.8333, 0.4964], ["Si", 0.6667, 1.0, 0.4964], ["Si", 0.8333, 0.3333, 0.4964], ["Si", 0.0, 0.6667, 0.4964], ["Si", 0.0, 0.1667, 0.4964], ["C", 0.1667, 0.6667, 0.4824], ["C", 0.3333, 0.0, 0.4824], ["C", 0.1667, 0.1667, 0.4824], ["C", 0.3333, 0.5, 0.4824], ["C", 0.5, 0.8333, 0.4824], ["C", 0.5, 0.3333, 0.4824], ["C", 0.6667, 0.6667, 0.4824], ["C", 0.8333, 0.0, 0.4824], ["C", 0.6667, 0.1667, 0.4824], ["C", 0.8333, 0.5, 0.4824], ["C", 0.0, 0.8333, 0.4824], ["C", 0.0, 0.3333, 0.4824], ["Si", 0.1667, 0.6667, 0.4405], ["Si", 0.3333, 0.0, 0.4405], ["Si", 0.1667, 0.1667, 0.4405], ["Si", 0.3333, 0.5, 0.4405], ["Si", 0.5, 0.8333, 0.4405], ["Si", 0.5, 0.3333, 0.4405], ["Si", 0.6667, 0.6667, 0.4405], ["Si", 0.8333, 0.0, 0.4405], ["Si", 0.6667, 0.1667, 0.4405], ["Si", 0.8333, 0.5, 0.4405], ["Si", 0.0, 0.8333, 0.4405], ["Si", 0.0, 0.3333, 0.4405], ["C", 1.0, 0.5, 0.4267], ["C", 0.1667, 0.8333, 0.4267], ["C", 0.0, 0.0, 0.4267], ["C", 0.1667, 0.3333, 0.4267], ["C", 0.3333, 0.6667, 0.4267], ["C", 0.3333, 0.1667, 0.4267], ["C", 0.5, 0.5, 0.4267], ["C", 0.6667, 0.8333, 0.4267], ["C", 0.5, 1.0, 0.4267], ["C", 0.6667, 0.3333, 0.4267], ["C", 0.8333, 0.6667, 0.4267], ["C", 0.8333, 0.1667, 0.4267], ["Si", 1.0, 0.5, 0.3847], ["Si", 0.1667, 0.8333, 0.3847], ["Si", 0.0, 0.0, 0.3847], ["Si", 0.1667, 0.3333, 0.3847], ["Si", 0.3333, 0.6667, 0.3847], ["Si", 0.3333, 0.1667, 0.3847], ["Si", 0.5, 0.5, 0.3847], ["Si", 0.6667, 0.8333, 0.3847], ["Si", 0.5, 1.0, 0.3847], ["Si", 0.6667, 0.3333, 0.3847], ["Si", 0.8333, 0.6667, 0.3847], ["Si", 0.8333, 0.1667, 0.3847], ["C", 0.1667, 0.6667, 0.3707], ["C", 0.3333, 0.0, 0.3707], ["C", 0.1667, 0.1667, 0.3707], ["C", 0.3333, 0.5, 0.3707], ["C", 0.5, 0.8333, 0.3707], ["C", 0.5, 0.3333, 0.3707], ["C", 0.6667, 0.6667, 0.3707], ["C", 0.8333, 0.0, 0.3707], ["C", 0.6667, 0.1667, 0.3707], ["C", 0.8333, 0.5, 0.3707], ["C", 0.0, 0.8333, 0.3707], ["C", 0.0, 0.3333, 0.3707], ["H", 0.1667, 0.6667, 0.3469], ["H", 0.3333, 0.0, 0.3469], ["H", 0.1667, 0.1667, 0.3469], ["H", 0.3333, 0.5, 0.3469], ["H", 0.5, 0.8333, 0.3469], ["H", 0.5, 0.3333, 0.3469], ["H", 0.6667, 0.6667, 0.3469], ["H", 0.8333, 0.0, 0.3469], ["H", 0.6667, 0.1667, 0.3469], ["H", 0.8333, 0.5, 0.3469], ["H", 0.0, 0.8333, 0.3469], ["H", 0.0, 0.3333, 0.3469], ["Si", 0.0057, 0.5045, 0.0008], ["Si", 0.1708, 0.8367, 0.9989], ["Si", 0.0077, 0.0017, 0.0007], ["Si", 0.1707, 0.3385, 0.0003], ["Si", 0.337, 0.6702, 0.0022], ["Si", 0.3368, 0.168, 0.9985], ["Si", 0.5055, 0.5, 0.9992], ["Si", 0.6729, 0.8345, 0.0019], ["Si", 0.5015, 0.9977, 0.9987], ["Si", 0.6716, 0.3317, 0.0005], ["Si", 0.8341, 0.6639, 0.999], ["Si", 0.8373, 0.1647, 0.0005], ["C", 0.1697, 0.6701, 0.0148], ["C", 0.3369, 0.0019, 0.0131], ["C", 0.1719, 0.1709, 0.0134], ["C", 0.3392, 0.5019, 0.014], ["C", 0.5054, 0.8351, 0.0143], ["C", 0.5042, 0.3332, 0.0134], ["C", 0.6698, 0.6661, 0.0138], ["C", 0.8392, 0.0013, 0.0149], ["C", 0.6697, 0.1646, 0.0131], ["C", 0.8368, 0.5002, 0.0139], ["C", 0.0015, 0.8316, 0.0132], ["C", 0.0018, 0.3344, 0.0137], ["Si", 0.1668, 0.6676, 0.0561], ["Si", 0.3339, 0.0003, 0.0552], ["Si", 0.1678, 0.1676, 0.0556], ["Si", 0.3348, 0.5, 0.0558], ["Si", 0.5008, 0.8339, 0.056], ["Si", 0.5003, 0.333, 0.0555], ["Si", 0.667, 0.6661, 0.0558], ["Si", 0.8344, 0.0004, 0.0563], ["Si", 0.6668, 0.166, 0.0555], ["Si", 0.8341, 0.5003, 0.0558], ["Si", 0.9999, 0.8324, 0.0554], ["Si", 1.0, 0.3333, 0.0558], ["C", 0.1667, 0.5, 0.0697], ["C", 0.3333, 0.8333, 0.0697], ["C", 0.1667, 1.0, 0.0697], ["C", 0.3333, 0.3333, 0.0697], ["C", 0.5, 0.6667, 0.0697], ["C", 0.5, 0.1667, 0.0697], ["C", 0.6667, 0.5, 0.0697], ["C", 0.8333, 0.8333, 0.0697], ["C", 0.6667, 1.0, 0.0697], ["C", 0.8333, 0.3333, 0.0697], ["C", 0.0, 0.6667, 0.0697], ["C", 0.0, 0.1667, 0.0697], ["Si", 0.1667, 0.5, 0.1118], ["Si", 0.3333, 0.8333, 0.1118], ["Si", 0.1667, 1.0, 0.1118], ["Si", 0.3333, 0.3333, 0.1118], ["Si", 0.5, 0.6667, 0.1118], ["Si", 0.5, 0.1667, 0.1118], ["Si", 0.6667, 0.5, 0.1118], ["Si", 0.8333, 0.8333, 0.1118], ["Si", 0.6667, 1.0, 0.1118], ["Si", 0.8333, 0.3333, 0.1118], ["Si", 0.0, 0.6667, 0.1118], ["Si", 0.0, 0.1667, 0.1118], ["C", 0.1667, 0.6667, 0.1258], ["C", 0.3333, 0.0, 0.1258], ["C", 0.1667, 0.1667, 0.1258], ["C", 0.3333, 0.5, 0.1258], ["C", 0.5, 0.8333, 0.1258], ["C", 0.5, 0.3333, 0.1258], ["C", 0.6667, 0.6667, 0.1258], ["C", 0.8333, 0.0, 0.1258], ["C", 0.6667, 0.1667, 0.1258], ["C", 0.8333, 0.5, 0.1258], ["C", 0.0, 0.8333, 0.1258], ["C", 0.0, 0.3333, 0.1258], ["Si", 0.1667, 0.6667, 0.1676], ["Si", 0.3333, 0.0, 0.1676], ["Si", 0.1667, 0.1667, 0.1676], ["Si", 0.3333, 0.5, 0.1676], ["Si", 0.5, 0.8333, 0.1676], ["Si", 0.5, 0.3333, 0.1676], ["Si", 0.6667, 0.6667, 0.1676], ["Si", 0.8333, 0.0, 0.1676], ["Si", 0.6667, 0.1667, 0.1676], ["Si", 0.8333, 0.5, 0.1676], ["Si", 0.0, 0.8333, 0.1676], ["Si", 0.0, 0.3333, 0.1676], ["C", 1.0, 0.5, 0.1815], ["C", 0.1667, 0.8333, 0.1815], ["C", 0.0, 0.0, 0.1815], ["C", 0.1667, 0.3333, 0.1815], ["C", 0.3333, 0.6667, 0.1815], ["C", 0.3333, 0.1667, 0.1815], ["C", 0.5, 0.5, 0.1815], ["C", 0.6667, 0.8333, 0.1815], ["C", 0.5, 1.0, 0.1815], ["C", 0.6667, 0.3333, 0.1815], ["C", 0.8333, 0.6667, 0.1815], ["C", 0.8333, 0.1667, 0.1815], ["Si", 1.0, 0.5, 0.2235], ["Si", 0.1667, 0.8333, 0.2235], ["Si", 0.0, 0.0, 0.2235], ["Si", 0.1667, 0.3333, 0.2235], ["Si", 0.3333, 0.6667, 0.2235], ["Si", 0.3333, 0.1667, 0.2235], ["Si", 0.5, 0.5, 0.2235], ["Si", 0.6667, 0.8333, 0.2235], ["Si", 0.5, 1.0, 0.2235], ["Si", 0.6667, 0.3333, 0.2235], ["Si", 0.8333, 0.6667, 0.2235], ["Si", 0.8333, 0.1667, 0.2235], ["C", 0.1667, 0.6667, 0.2375], ["C", 0.3333, 0.0, 0.2375], ["C", 0.1667, 0.1667, 0.2375], ["C", 0.3333, 0.5, 0.2375], ["C", 0.5, 0.8333, 0.2375], ["C", 0.5, 0.3333, 0.2375], ["C", 0.6667, 0.6667, 0.2375], ["C", 0.8333, 0.0, 0.2375], ["C", 0.6667, 0.1667, 0.2375], ["C", 0.8333, 0.5, 0.2375], ["C", 0.0, 0.8333, 0.2375], ["C", 0.0, 0.3333, 0.2375], ["H", 0.1667, 0.6667, 0.2613], ["H", 0.3333, 0.0, 0.2613], ["H", 0.1667, 0.1667, 0.2613], ["H", 0.3333, 0.5, 0.2613], ["H", 0.5, 0.8333, 0.2613], ["H", 0.5, 0.3333, 0.2613], ["H", 0.6667, 0.6667, 0.2613], ["H", 0.8333, 0.0, 0.2613], ["H", 0.6667, 0.1667, 0.2613], ["H", 0.8333, 0.5, 0.2613], ["H", 0.0, 0.8333, 0.2613], ["H", 0.0, 0.3333, 0.2613], ["O", 0.1753, 0.0543, 0.8977], ["Al", 0.0054, 0.0532, 0.894], ["Pr", 0.802, 0.2775, 0.9248], ["O", 0.7302, 0.4439, 0.6995], ["Al", 0.6613, 0.4723, 0.9442], ["O", 0.3551, 0.9933, 0.8679], ["O", 0.52, 0.4948, 0.9624], ["Al", 0.0623, 0.8558, 0.7979], ["O", 0.4713, 0.9819, 0.6435], ["O", 0.8546, 0.7231, 0.7163], ["O", 0.0133, 0.04, 0.8554], ["O", 0.5022, 0.0106, 0.7544], ["Al", 0.8601, 0.8877, 0.7263], ["Pr", 0.0237, 0.6924, 0.6816], ["Pr", 0.6025, 0.0745, 0.8533], ["O", 0.6138, 0.5751, 0.8733], ["O", 0.9953, 0.2334, 0.7648], ["Al", 0.0713, 0.3635, 0.8861], ["O", 0.5342, 0.1592, 0.805], ["O", 0.0094, 0.4983, 0.6466], ["O", 0.833, 0.1171, 0.8195], ["O", 0.8401, 0.1475, 0.9632], ["Al", 0.8034, 0.4963, 0.7932], ["Pr", 0.0223, 0.6864, 0.9273], ["O", 0.0233, 0.5144, 0.964], ["O", 0.2302, 0.9401, 0.7776], ["O", 0.4885, 0.7603, 0.8766], ["Al", 0.5138, 0.2955, 0.8249], ["O", 0.6435, 0.3197, 0.6455], ["O", 0.7891, 0.2221, 0.7169], ["O", 0.4536, 0.3087, 0.6969], ["Al", 0.6374, 0.435, 0.8842], ["O", 0.5429, 0.548, 0.7348], ["O", 0.2742, 0.7714, 0.9108], ["O", 0.7278, 0.882, 0.7518], ["Pr", 0.596, 0.9517, 0.7097], ["O", 0.808, 0.9423, 0.6939], ["O", 0.3358, 0.2161, 0.8383], ["O", 0.8518, 0.3776, 0.8098], ["O", 0.641, 0.6561, 0.6792], ["Al", 0.1789, 0.3697, 0.7741], ["O", 0.413, 0.8841, 0.8179], ["O", 0.2396, 0.4554, 0.8692], ["O", 0.2206, 0.9169, 0.6968], ["O", 0.9152, 0.2989, 0.8657], ["O", 0.3348, 0.559, 0.9197], ["Al", 0.8826, 0.982, 0.8267], ["Al", 0.9458, 0.3081, 0.8272], ["O", 0.3296, 0.6733, 0.9663], ["Al", 0.1891, 0.5245, 0.9458], ["O", 0.6821, 0.3363, 0.9637], ["Al", 0.3758, 0.535, 0.7211], ["Al", 0.8378, 0.4065, 0.7235], ["O", 0.9625, 0.9732, 0.6452], ["O", 0.1825, 0.8512, 0.6432], ["O", 0.3224, 0.1651, 0.6466], ["Pr", 0.5224, 0.8143, 0.9293], ["Al", 0.5758, 0.6902, 0.8534], ["O", 0.0676, 0.4861, 0.9121], ["Al", 0.5924, 0.2812, 0.6822], ["Al", 0.3575, 0.3301, 0.6692], ["O", 0.4355, 0.6968, 0.6996], ["Al", 0.6772, 0.5756, 0.7087], ["O", 0.2607, 0.3925, 0.6914], ["Al", 0.054, 0.104, 0.7669], ["Al", 0.2672, 0.5355, 0.8339], ["O", 0.1305, 0.4026, 0.8116], ["Al", 0.3373, 0.9916, 0.6654], ["Pr", 0.6047, 0.659, 0.7826], ["O", 0.1762, 0.3657, 0.9641], ["O", 0.8189, 0.6382, 0.9624], ["Pr", 0.3709, 0.0295, 0.924], ["O", 0.501, 0.9879, 0.9626], ["O", 0.1693, 0.8425, 0.9627], ["O", 0.9879, 0.9763, 0.7964], ["O", 0.9137, 0.6842, 0.7919], ["O", 0.4511, 0.4762, 0.6436], ["O", 0.6447, 0.8224, 0.643], ["Al", 0.4091, 0.9874, 0.7884], ["O", 0.2376, 0.2402, 0.7688], ["O", 0.6254, 0.4605, 0.8042], ["Pr", 0.9973, 0.3105, 0.6821], ["O", 0.3338, 0.1712, 0.9623], ["O", 0.8449, 0.1764, 0.645], ["O", 0.0063, 0.0049, 0.9647], ["O", 0.6202, 0.308, 0.8576], ["Pr", 0.3086, 0.0904, 0.7324], ["Al", 0.2958, 0.6415, 0.8876], ["O", 0.0574, 0.2259, 0.9083], ["O", 0.7857, 0.4982, 0.9116], ["O", 0.6933, 0.8478, 0.9654], ["O", 0.218, 0.6594, 0.8517], ["O", 0.5261, 0.338, 0.9154], ["O", 0.7183, 0.8208, 0.8309], ["O", 0.2962, 0.5261, 0.7554], ["O", 0.3454, 0.6564, 0.643], ["O", 0.0114, 0.5022, 0.7094], ["O", 0.4935, 0.097, 0.6924], ["Al", 0.8543, 0.9937, 0.9497], ["O", 0.1363, 0.8816, 0.8348], ["Pr", 0.7484, 0.1789, 0.7722], ["Al", 0.2163, 0.0561, 0.8566], ["Al", 0.2745, 0.8406, 0.8438], ["O", 0.6092, 0.0721, 0.9057], ["O", 0.8388, 0.9516, 0.9123], ["O", 0.4453, 0.6032, 0.8234], ["Pr", 0.3081, 0.3232, 0.9264], ["Al", 0.798, 0.829, 0.6634], ["Al", 0.489, 0.6626, 0.6637], ["O", 0.8474, 0.6932, 0.6457], ["O", 0.0425, 0.0088, 0.7351], ["O", 0.7788, 0.4099, 0.7584]]}, "definitions": "The barrier for holes is the channel's valence edge less the insulator's, and that for electrons is the insulator's conduction edge less the channel's. By our own rule, the glass's valence edge passes over one filled level for every 20 anions, which in oxides usually puts it 0.2 to 0.7 eV under the highest, and with nitrogen can put it further. Its conduction edge passes over up to as many empty levels that are spread over fewer than ten atoms.", "run_times": ["r²SCAN and HSE06 on the channel's crystal in our DFT code (8 atoms): 8 s on 16 vCPUs (Intel Xeon).", "melt, quench and vibrations of the glass with PET-MAD, 6 runs (110 atoms): 1,862 to 3,387 s each on 4 vCPUs (AMD EPYC).", "r²SCAN relaxation of the glass in our DFT code, 6 runs (110 atoms): 155 to 462 s each on 16 vCPUs (AMD EPYC, Intel Xeon).", "levels of the glass in our DFT code, once with HSE06 and twice with dielectric-dependent PBE0, 6 runs (110 atoms): 169 to 486 s each on 16 vCPUs (AMD EPYC, Intel Xeon).", "melt and quench of the insulator on the channel with PET-MAD, 10 runs (280 atoms): 655 to 1,604 s each on 16 vCPUs (AMD EPYC, Intel Xeon).", "r²SCAN relaxation of the stack in our DFT code, 10 runs (376 atoms): 203 to 529 s each on 16 vCPUs (Intel Xeon)."]}